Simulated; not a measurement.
{"material": "amorphous SiO₂/largely crystalline HfO₂ with an oxide layer of 50% P and 50% Tc", "family": "dipole layers between amorphous silica and largely crystalline hafnia", "design": {"dopant": "P", "codopant": "Tc", "share": 50}, "added_cations_1e14_per_cm2": {"P": 3.63, "Tc": 3.63}, "method": "Learned potentials made this structure. NEP89 quenched the two films, and PET-MAD relaxed them, and then, with every mass set to 25 u, melted the middle of the stack at 5000 K, held it at 3200 K for 4.5 ps, cooled it to 1400 K in 9 ps and then to 100 K, and relaxed it. r²SCAN at 500 eV (PAW, Γ point, dipole correction) then relaxed it for up to 12 steps, towards 0.12 eV/Å. Atoms tagged 0 stayed where the potentials put them, and those tagged 2 moved as one body. The undoped stacks' and crystalline oxides' values were calculated beforehand in the DFT code, with the same PAW files. A threshold shift is the vacuum step of a blank, which is the same stack with a layer of HfO₂, less this stack's. In trials with P alone, no chain of bonds joined the silica to the hafnia in 3 of 16 cells. The shift of such a cell is that of two separate faces with the oxide between them, and not of a bonded gate stack. In trials with Tc alone, no chain of bonds joined the silica to the hafnia in 8 of 11 cells. The shift of such a cell is that of two separate faces with the oxide between them, and not of a bonded gate stack.", "check_against_measurements": "This method missed its check: for six elements, differences between mean shifts were 0.32 V off, where 0.25 was allowed and predicting no change gives 0.44. That supports a large change's direction, and not its size. The other quantities are unchecked. No measured shift was compared for P. No measured shift was compared for Tc.", "limits": "There is no silicon channel, gate metal or fixed charge, and the layer was put at the interface by hand. The potentials have no explicit long-range electrostatics. PET-MAD's energies favour large dipoles more than r²SCAN's do, so it probably exaggerates differences between layers. The slab's free faces can set its gap. The melt's height is fixed by an assumed volume for each oxide, which the added thickness mostly repeats.", "note": "This is one small glass. Its step scatters from glass to glass by 0.6 to 1.2 V, depending on the layer, so only the mean of many is a prediction. A state's shares are as the DFT code divides it among the atoms, and another division would give other shares.", "zero_of_the_shifts": "The blank only adds HfO₂ to HfO₂, which should shift nothing, yet its vacuum step lies 0.26 ± 0.05 V from that of the stack with no layer, for an unknown cause. So the zero of these shifts is unsure by about that much, and those from the blank were mostly more negative than the measured ones.", "left_out_of_the_mean_because": "the gap was under 0.2 eV", "r2SCAN": {"vacuum_step_hafnia_less_silica_eV": -1.829, "slab_gap_eV": 0.01, "highest_filled_state_shares": {"O": 0.96, "Si": 0.04, "Hf": 0.0, "P": 0.0, "Tc": 0.0}, "lowest_empty_state_shares": {"O": 0.43, "Si": 0.0, "Hf": 0.04, "P": 0.0, "Tc": 0.53}, "threshold_shift_V": -0.025, "largest_force_left_eV_per_angstrom": 1.32, "dopants": {"P": {"effective_coordination_number": 3.94, "oxygen_bond_angstrom": 1.537, "share_of_its_oxygens_on_Si": 0.19, "share_of_its_oxygens_on_Hf": 0.69}, "Tc": {"effective_coordination_number": 4.2, "oxygen_bond_angstrom": 1.779, "share_of_its_oxygens_on_Si": 0.21, "share_of_its_oxygens_on_Hf": 0.42}}, "Si_O_Si_bridges": 44, "oxygens_on_one_Si": 8, "O_O_bonds": 0}, "structure_from_the_learned_potentials": {"cell_angstrom": [10.5, 10.5, 31.0], "elements": "O O O O O O O O O O Si O O Si O Si O Si Si Si O O Si O Si Si O O O O O O O O O Si Si Si Si O O O O Si Si Si Si O O O O O O Si O Si Si Si O Si Si O O O Si O O O O O O O Hf O O Hf O O O Hf Hf O Hf O Hf Hf Hf Hf O Hf O O Hf O O O Hf Hf Hf O O O O O O O O O O O O Hf Hf O Hf Hf O O O Hf O O Hf O O O O O Hf O O O O O O Hf O O Hf O O O O Hf P O Tc O O O O O O P O Tc O O O O O Tc P O O O O O O O O O P O O Tc", "tags": "00000010100110011001011100111000000101111111001101010010101110101011111111121122221111221121212211222221111222121122121111112121212212212211222211111111111111111111111111111111", "positions_angstrom": [[5.554, 1.892, 6.128], [6.562, 4.452, 5.619], [10.26, 9.547, 7.565], [0.335, 1.472, 8.684], [4.855, 10.169, 7.492], [3.696, 0.195, 5.151], [9.751, 4.785, 11.191], [0.95, 10.071, 5.238], [2.602, 1.9, 12.528], [6.982, 8.707, 7.593], [5.445, 3.518, 6.422], [2.436, 6.68, 14.672], [4.529, 0.671, 11.336], [2.313, 3.588, 6.055], [0.058, 5.784, 7.83], [3.375, 7.099, 9.198], [2.71, 4.224, 13.836], [0.138, 5.9, 6.216], [1.889, 1.726, 8.287], [6.107, 7.883, 13.437], [4.656, 7.613, 8.397], [1.879, 7.45, 8.604], [1.608, 5.268, 14.431], [7.982, 3.728, 9.506], [2.177, 0.62, 5.612], [10.296, 10.442, 8.894], [7.23, 4.257, 11.952], [4.088, 2.246, 14.793], [9.006, 2.29, 11.424], [8.821, 9.131, 5.534], [3.919, 3.954, 5.964], [5.776, 3.847, 8.012], [0.394, 7.495, 5.866], [2.238, 0.575, 7.22], [6.264, 9.827, 5.352], [5.777, 10.168, 11.314], [7.304, 8.705, 5.98], [3.412, 1.785, 11.089], [1.418, 8.093, 10.087], [0.544, 5.617, 13.279], [8.911, 0.16, 9.707], [6.363, 5.7, 9.993], [4.62, 5.385, 11.903], [3.51, 4.76, 10.874], [7.601, 5.665, 6.062], [6.919, 4.729, 8.816], [8.682, 0.721, 11.225], [5.671, 9.162, 12.586], [7.612, 5.646, 7.684], [3.617, 5.528, 9.452], [9.173, 5.46, 5.615], [9.693, 10.45, 12.207], [2.057, 3.175, 7.603], [10.387, 9.056, 6.022], [0.764, 9.547, 9.896], [5.102, 0.3, 6.008], [6.219, 5.486, 11.601], [5.566, 8.991, 8.358], [1.944, 4.846, 11.26], [2.701, 2.609, 13.986], [8.512, 3.765, 11.04], [7.103, 7.134, 5.525], [6.698, 6.758, 12.469], [1.957, 2.213, 5.189], [0.554, 5.601, 11.65], [1.336, 4.87, 5.705], [5.822, 9.402, 9.894], [0.509, 7.085, 10.984], [4.032, 3.24, 10.778], [3.016, 7.963, 10.583], [2.635, 1.456, 9.71], [7.123, 0.51, 11.542], [3.089, 6.635, 21.145], [8.499, 10.253, 14.53], [1.803, 1.498, 17.447], [1.279, 7.123, 24.316], [7.758, 9.722, 21.473], [8.152, 7.193, 22.22], [8.279, 5.758, 25.792], [10.029, 4.458, 25.421], [4.781, 1.874, 24.319], [4.781, 5.755, 25.788], [10.004, 6.954, 21.619], [8.315, 1.907, 22.149], [3.217, 3.09, 21.76], [6.661, 0.749, 21.723], [6.527, 9.707, 25.418], [6.532, 4.462, 25.419], [0.614, 10.257, 15.015], [3.586, 4.256, 18.814], [6.528, 8.234, 24.026], [4.704, 4.275, 22.637], [1.278, 1.872, 24.32], [1.418, 6.819, 22.2], [1.278, 8.563, 25.841], [8.277, 0.505, 25.796], [10.048, 7.733, 17.769], [6.47, 10.326, 18.195], [10.027, 9.709, 25.419], [3.03, 2.984, 24.035], [10.029, 2.984, 24.033], [8.276, 8.564, 25.838], [4.782, 3.315, 25.846], [9.984, 2.043, 19.761], [5.34, 3.996, 17.703], [5.004, 6.846, 21.94], [7.47, 4.235, 21.868], [4.776, 0.505, 25.791], [10.029, 8.234, 24.029], [3.029, 8.236, 24.029], [4.661, 1.644, 22.088], [8.278, 7.122, 24.314], [8.456, 5.381, 19.263], [7.226, 8.082, 14.597], [4.778, 7.123, 24.314], [3.03, 4.458, 25.421], [1.28, 2.514, 22.146], [1.28, 5.754, 25.789], [3.729, 6.343, 19.158], [6.638, 8.182, 21.024], [4.289, 9.728, 18.549], [3.39, 2.38, 19.835], [9.93, 2.961, 21.55], [0.214, 8.92, 21.328], [8.28, 3.315, 25.846], [5.962, 1.028, 19.799], [10.026, 5.706, 23.834], [9.032, 6.013, 17.556], [8.279, 1.872, 24.321], [6.874, 8.68, 19.116], [1.278, 3.312, 25.849], [3.022, 0.457, 23.835], [6.699, 9.768, 16.278], [3.029, 5.707, 23.835], [10.025, 0.456, 23.836], [4.008, 0.356, 20.203], [4.779, 8.563, 25.842], [6.526, 0.457, 23.835], [3.238, 7.932, 17.918], [9.774, 4.863, 20.892], [1.276, 0.504, 25.793], [6.531, 5.707, 23.831], [6.532, 2.985, 24.032], [3.028, 9.71, 25.419], [7.879, 9.254, 15.43], [6.838, 6.181, 20.182], [5.071, 2.926, 16.269], [5.507, 1.442, 16.996], [4.122, 6.536, 16.565], [0.986, 4.65, 15.786], [9.904, 2.584, 17.271], [0.364, 9.415, 18.875], [5.11, 9.572, 21.346], [3.688, 7.325, 15.312], [3.27, 3.569, 16.813], [6.018, 5.023, 21.654], [1.518, 2.27, 15.048], [4.757, 7.34, 14.209], [1.969, 0.074, 20.498], [8.149, 3.401, 18.864], [9.58, 7.124, 19.702], [0.09, 9.546, 13.58], [9.06, 2.204, 18.512], [9.981, 8.014, 13.924], [3.373, 8.69, 15.913], [5.22, 4.234, 20.268], [6.289, 3.568, 15.33], [8.879, 8.639, 16.443], [1.494, 4.01, 18.312], [1.529, 9.252, 12.738], [1.432, 7.375, 17.465], [2.28, 8.217, 19.996], [1.119, 9.338, 20.192], [8.25, 0.948, 18.242], [2.64, 4.749, 20.773], [1.292, 2.976, 16.855]]}, "structure_after_r2SCAN": {"cell_angstrom": [10.5, 10.5, 31.0], "elements": "O O O O O O O O O O Si O O Si O Si O Si Si Si O O Si O Si Si O O O O O O O O O Si Si Si Si O O O O Si Si Si Si O O O O O O Si O Si Si Si O Si Si O O O Si O O O O O O O Hf O O Hf O O O Hf Hf O Hf O Hf Hf Hf Hf O Hf O O Hf O O O Hf Hf Hf O O O O O O O O O O O O Hf Hf O Hf Hf O O O Hf O O Hf O O O O O Hf O O O O O O Hf O O Hf O O O O Hf P O Tc O O O O O O P O Tc O O O O O Tc P O O O O O O O O O P O O Tc", "tags": "00000010100110011001011100111000000101111111001101010010101110101011111111121122221111221121212211222221111222121122121111112121212212212211222211111111111111111111111111111111", "positions_angstrom": [[5.554, 1.892, 6.128], [6.562, 4.452, 5.619], [10.26, 9.547, 7.565], [0.335, 1.472, 8.684], [4.855, 10.169, 7.492], [3.696, 0.195, 5.151], [9.758, 4.705, 10.98], [0.95, 10.071, 5.238], [2.508, 2.033, 12.457], [6.982, 8.707, 7.593], [5.445, 3.518, 6.422], [2.228, 6.931, 14.318], [4.458, 0.695, 11.373], [2.313, 3.588, 6.055], [0.058, 5.784, 7.83], [3.361, 7.092, 9.147], [2.606, 4.446, 13.667], [0.138, 5.9, 6.216], [1.889, 1.726, 8.287], [6.018, 7.879, 13.343], [4.656, 7.613, 8.397], [1.895, 7.449, 8.485], [1.461, 5.489, 14.162], [7.915, 3.639, 9.48], [2.177, 0.62, 5.612], [10.296, 10.442, 8.894], [7.276, 4.241, 11.937], [4.158, 2.571, 14.524], [9.041, 2.24, 11.431], [8.821, 9.131, 5.534], [3.919, 3.954, 5.964], [5.776, 3.847, 8.012], [0.394, 7.495, 5.866], [2.238, 0.575, 7.22], [6.264, 9.827, 5.352], [5.727, 10.224, 11.28], [7.304, 8.705, 5.98], [3.379, 1.827, 11.064], [1.382, 8.077, 9.945], [0.349, 5.766, 13.048], [8.907, 0.122, 9.703], [6.416, 5.715, 9.996], [4.653, 5.38, 11.857], [3.52, 4.795, 10.823], [7.601, 5.665, 6.062], [6.919, 4.729, 8.816], [8.636, 0.686, 11.205], [5.637, 9.177, 12.513], [7.612, 5.646, 7.684], [3.641, 5.527, 9.391], [9.173, 5.46, 5.615], [9.537, 10.266, 12.208], [2.057, 3.175, 7.603], [10.387, 9.056, 6.022], [0.804, 9.567, 9.866], [5.102, 0.3, 6.008], [6.261, 5.471, 11.594], [5.566, 8.991, 8.358], [1.94, 4.926, 11.171], [2.704, 2.839, 13.846], [8.507, 3.695, 10.982], [7.103, 7.134, 5.525], [6.732, 6.75, 12.471], [1.957, 2.213, 5.189], [0.488, 5.618, 11.428], [1.336, 4.87, 5.705], [5.786, 9.428, 9.885], [0.394, 7.096, 10.774], [4.015, 3.268, 10.738], [2.936, 7.908, 10.543], [2.635, 1.45, 9.695], [7.053, 0.606, 11.469], [2.838, 7.172, 20.702], [8.124, 10.426, 14.255], [1.718, 1.886, 17.377], [1.013, 7.511, 23.802], [7.492, 10.16, 20.982], [7.897, 7.631, 21.724], [8.012, 6.145, 25.278], [9.763, 4.846, 24.907], [4.515, 2.262, 23.805], [4.515, 6.142, 25.274], [9.736, 7.628, 21.073], [8.062, 2.358, 21.642], [2.945, 3.568, 21.286], [6.416, 1.216, 21.214], [6.261, 10.094, 24.904], [6.265, 4.849, 24.905], [0.134, 10.879, 15.095], [3.522, 4.813, 18.383], [6.261, 8.622, 23.512], [4.541, 4.683, 22.143], [1.012, 2.26, 23.806], [1.11, 7.291, 21.672], [1.011, 8.951, 25.327], [8.01, 0.892, 25.282], [9.796, 8.352, 17.224], [6.35, 10.786, 17.692], [9.76, 10.096, 24.905], [2.764, 3.371, 23.521], [9.763, 3.372, 23.519], [8.009, 8.951, 25.324], [4.516, 3.702, 25.332], [9.764, 2.638, 19.414], [5.273, 4.671, 17.258], [4.748, 7.278, 21.482], [7.34, 4.693, 21.425], [4.509, 0.892, 25.277], [9.763, 8.621, 23.515], [2.762, 8.623, 23.515], [4.413, 2.096, 21.594], [8.012, 7.51, 23.8], [8.271, 5.955, 18.72], [6.967, 8.227, 14.632], [4.512, 7.51, 23.8], [2.764, 4.846, 24.907], [0.99, 3.085, 21.652], [1.013, 6.141, 25.276], [3.533, 6.931, 18.778], [6.336, 8.643, 20.554], [4.075, 10.289, 17.982], [3.28, 2.934, 19.376], [9.628, 3.615, 21.184], [0.02, 9.538, 20.846], [8.013, 3.703, 25.332], [5.757, 1.484, 19.259], [9.76, 6.093, 23.32], [8.857, 6.621, 17.018], [8.013, 2.259, 23.807], [6.45, 9.133, 18.66], [1.012, 3.7, 25.335], [2.755, 0.844, 23.321], [5.993, 10.273, 15.697], [2.763, 6.095, 23.321], [9.758, 0.844, 23.322], [3.795, 0.87, 19.646], [4.512, 8.95, 25.328], [6.26, 0.844, 23.321], [3.038, 8.461, 17.483], [9.563, 5.461, 20.31], [1.01, 0.891, 25.279], [6.264, 6.094, 23.317], [6.265, 3.373, 23.518], [2.761, 10.097, 24.905], [7.323, 9.646, 15.236], [6.678, 6.676, 19.72], [5.104, 3.566, 15.848], [6.013, 2.221, 16.417], [3.77, 6.792, 16.31], [0.854, 4.886, 15.525], [9.838, 2.97, 16.911], [0.144, 10.016, 18.385], [4.823, 10.048, 20.82], [3.493, 7.507, 14.977], [3.24, 3.852, 16.522], [5.862, 5.482, 21.212], [1.538, 2.488, 14.945], [4.623, 7.277, 13.965], [1.746, 0.688, 20.006], [8.019, 3.955, 18.289], [9.319, 7.776, 19.15], [-0.191, 9.76, 13.859], [8.896, 2.7, 18.148], [9.901, 8.283, 14.732], [3.297, 8.946, 15.413], [5.131, 4.752, 19.776], [6.02, 4.441, 14.746], [8.098, 9.468, 16.604], [1.431, 4.432, 17.959], [1.304, 9.427, 13.171], [1.218, 8.017, 17.028], [2.074, 8.82, 19.544], [0.914, 9.947, 19.69], [8.135, 1.419, 17.921], [2.522, 5.269, 20.328], [1.185, 3.288, 16.628]]}, "run_times": ["melt and quench of 2 cells with the learned potential PET-MAD, 64 runs (176 atoms): 3,109 to 8,227 s each on 4 vCPUs (AMD EPYC, Intel Xeon).", "r²SCAN relaxation, 126 runs (176 atoms): 161 to 2,006 s each on 16 vCPUs (AMD EPYC, Intel Xeon).", "HSE06 single point, 3 runs (176 atoms): 823 to 1,023 s each on 16 vCPUs (AMD EPYC)."]}